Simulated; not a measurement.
{"formula": "Ca2WO5", "space_group": "P2_1/c", "property": "infrared spectrum", "method": {"name": "r²SCAN, from the harmonic vibrations at Γ and the Born charges", "program": "dft", "known_error": "In our tests of r²SCAN on 200 measured infrared and Raman lines of 41 crystals, half of the frequencies were within 1.6% and nine in ten within 7%, soft ones worst, but no intensity was compared with a measurement."}, "notes": ["By symmetry, the optical modes are 21Ag + 21Bg, seen in Raman spectra alone; and 26Au + 25Bu, seen in infrared spectra alone.", "Only a few kinds of bond are examined in naming a mode's motion, so it may also stretch others.", "The lines are at their harmonic, transverse frequencies, and a negative one is imaginary. Stability away from Γ wasn't calculated. Intensities are areas, averaged over directions and for a mole of the formula as it's written. A relative one has the largest as 100, and is null where symmetry forbids the line. Brackets give the direction of the field that is absorbed. Only the main shares of the kinetic energy are given.", "The values leave out spin–orbit coupling.", "The remaining notes are on the crystal's structure and ground state.", "In a wide-gap oxide of Ti, V, Nb, Ta, Mo or W, the gap in r²SCAN is typically 0 to 15% below the measured edge of absorption, by our tests."], "caution": "Some of these results are doubtful; see the notes after them.", "values": {"infrared_active_lines": 51, "strongest_line_cm-1": null, "as_calculated_for_the_unstable_structure": {"strongest_line_cm-1": null, "its_intensity_km_per_mol": null, "total_intensity_km_per_mol": 9028, "highest_polar_longitudinal_frequency_cm-1": 804, "lines": [{"frequency_cm-1": -103, "symmetry": "Bu (⊥ b)", "relative_intensity": 100, "raman_active": false, "kinetic_energy": "W 48%, O 41%"}, {"frequency_cm-1": -81, "symmetry": "Au (∥ b)", "relative_intensity": 0, "raman_active": false, "kinetic_energy": "W 87%"}, {"frequency_cm-1": 76, "symmetry": "Bu (⊥ b)", "relative_intensity": 0, "raman_active": false, "kinetic_energy": "W 65%, O 22%"}, {"frequency_cm-1": 87, "symmetry": "Au (∥ b)", "relative_intensity": 1, "raman_active": false, "kinetic_energy": "O 57%, W 28%, Ca 15%"}, {"frequency_cm-1": 105, "symmetry": "Au (∥ b)", "relative_intensity": 1, "raman_active": false, "kinetic_energy": "Ca 44%, O 30%, W 26%"}, {"frequency_cm-1": 106, "symmetry": "Bg", "relative_intensity": null, "raman_active": true, "kinetic_energy": "Ca 75%, O 25%"}, {"frequency_cm-1": 109, "symmetry": "Bu (⊥ b)", "relative_intensity": 12, "raman_active": false, "kinetic_energy": "O 40%, Ca 36%, W 24%"}, {"frequency_cm-1": 116, "symmetry": "Au (∥ b)", "relative_intensity": 0, "raman_active": false, "kinetic_energy": "W 68%, O 22%"}, {"frequency_cm-1": 116, "symmetry": "Bu (⊥ b)", "relative_intensity": 1, "raman_active": false, "kinetic_energy": "W 62%, Ca 22%, O 17%"}, {"frequency_cm-1": 124, "symmetry": "Ag", "relative_intensity": null, "raman_active": true, "kinetic_energy": "Ca 66%, O 34%"}, {"frequency_cm-1": 133, "symmetry": "Au (∥ b)", "relative_intensity": 0, "raman_active": false, "kinetic_energy": "W 58%, O 30%"}, {"frequency_cm-1": 143, "symmetry": "Au (∥ b)", "relative_intensity": 3, "raman_active": false, "kinetic_energy": "Ca 34%, O 34%, W 31%"}, {"frequency_cm-1": 150, "symmetry": "Bg", "relative_intensity": null, "raman_active": true, "kinetic_energy": "Ca 61%, O 39%"}, {"frequency_cm-1": 153, "symmetry": "Ag", "relative_intensity": null, "raman_active": true, "kinetic_energy": "Ca 77%, O 23%"}, {"frequency_cm-1": 155, "symmetry": "Bu (⊥ b)", "relative_intensity": 0, "raman_active": false, "kinetic_energy": "W 40%, O 36%, Ca 24%"}, {"frequency_cm-1": 177, "symmetry": "Ag", "relative_intensity": null, "raman_active": true, "kinetic_energy": "Ca 60%, O 40%"}, {"frequency_cm-1": 182, "symmetry": "Bu (⊥ b)", "relative_intensity": 18, "raman_active": false, "kinetic_energy": "Ca 50%, W 30%, O 20%"}, {"frequency_cm-1": 187, "symmetry": "Au (∥ b)", "relative_intensity": 3, "raman_active": false, "kinetic_energy": "Ca 74%, W 18%"}, {"frequency_cm-1": 190, "symmetry": "Ag", "relative_intensity": null, "raman_active": true, "kinetic_energy": "Ca 64%, O 36%"}, {"frequency_cm-1": 191, "symmetry": "Au (∥ b)", "relative_intensity": 10, "raman_active": false, "kinetic_energy": "W 45%, Ca 31%, O 24%"}, {"frequency_cm-1": 192, "symmetry": "Bg", "relative_intensity": null, "raman_active": true, "kinetic_energy": "Ca 62%, O 38%"}, {"frequency_cm-1": 198, "symmetry": "Bu (⊥ b)", "relative_intensity": 21, "raman_active": false, "kinetic_energy": "Ca 47%, O 29%, W 24%"}, {"frequency_cm-1": 199, "symmetry": "Au (∥ b)", "relative_intensity": 0, "raman_active": false, "kinetic_energy": "Ca 76%, W 18%"}, {"frequency_cm-1": 206, "symmetry": "Bu (⊥ b)", "relative_intensity": 12, "raman_active": false, "kinetic_energy": "Ca 43%, W 36%, O 21%"}, {"frequency_cm-1": 207, "symmetry": "Bg", "relative_intensity": null, "raman_active": true, "kinetic_energy": "Ca 66%, O 34%"}, {"frequency_cm-1": 212, "symmetry": "Ag", "relative_intensity": null, "raman_active": true, "kinetic_energy": "Ca 56%, O 44%"}, {"frequency_cm-1": 214, "symmetry": "Bu (⊥ b)", "relative_intensity": 32, "raman_active": false, "kinetic_energy": "Ca 81%"}, {"frequency_cm-1": 216, "symmetry": "Au (∥ b)", "relative_intensity": 15, "raman_active": false, "kinetic_energy": "Ca 55%, O 40%"}, {"frequency_cm-1": 221, "symmetry": "Au (∥ b)", "relative_intensity": 0, "raman_active": false, "kinetic_energy": "O 45%, Ca 35%, W 20%"}, {"frequency_cm-1": 227, "symmetry": "Bu (⊥ b)", "relative_intensity": 14, "raman_active": false, "kinetic_energy": "O 53%, Ca 28%, W 19%"}, {"frequency_cm-1": 231, "symmetry": "Au (∥ b)", "relative_intensity": 11, "raman_active": false, "kinetic_energy": "Ca 47%, O 40%"}, {"frequency_cm-1": 234, "symmetry": "Bg", "relative_intensity": null, "raman_active": true, "kinetic_energy": "O 52%, Ca 48%"}, {"frequency_cm-1": 237, "symmetry": "Ag", "relative_intensity": null, "raman_active": true, "kinetic_energy": "Ca 74%, O 26%"}, {"frequency_cm-1": 248, "symmetry": "Ag", "relative_intensity": null, "raman_active": true, "kinetic_energy": "O 55%, Ca 45%"}, {"frequency_cm-1": 250, "symmetry": "Bg", "relative_intensity": null, "raman_active": true, "kinetic_energy": "O 68%, Ca 32%"}, {"frequency_cm-1": 253, "symmetry": "Bu (⊥ b)", "relative_intensity": 7, "raman_active": false, "kinetic_energy": "O 48%, Ca 38%"}, {"frequency_cm-1": 255, "symmetry": "Au (∥ b)", "relative_intensity": 14, "raman_active": false, "kinetic_energy": "O 67%, Ca 25%"}, {"frequency_cm-1": 260, "symmetry": "Bu (⊥ b)", "relative_intensity": 3, "raman_active": false, "kinetic_energy": "O 48%, Ca 40%"}, {"frequency_cm-1": 264, "symmetry": "Bu (⊥ b)", "relative_intensity": 8, "raman_active": false, "kinetic_energy": "O 84%"}, {"frequency_cm-1": 264, "symmetry": "Bg", "relative_intensity": null, "raman_active": true, "kinetic_energy": "Ca 71%, O 29%"}, {"frequency_cm-1": 277, "symmetry": "Bg", "relative_intensity": null, "raman_active": true, "kinetic_energy": "O 62%, Ca 38%"}, {"frequency_cm-1": 278, "symmetry": "Au (∥ b)", "relative_intensity": 4, "raman_active": false, "kinetic_energy": "O 62%, Ca 25%"}, {"frequency_cm-1": 279, "symmetry": "Ag", "relative_intensity": null, "raman_active": true, "kinetic_energy": "O 72%, Ca 28%"}, {"frequency_cm-1": 285, "symmetry": "Ag", "relative_intensity": null, "raman_active": true, "kinetic_energy": "Ca 64%, O 36%"}, {"frequency_cm-1": 286, "symmetry": "Ag", "relative_intensity": null, "raman_active": true, "kinetic_energy": "O 61%, Ca 39%"}, {"frequency_cm-1": 289, "symmetry": "Bg", "relative_intensity": null, "raman_active": true, "kinetic_energy": "Ca 51%, O 49%"}, {"frequency_cm-1": 296, "symmetry": "Bg", "relative_intensity": null, "raman_active": true, "kinetic_energy": "Ca 57%, O 43%"}, {"frequency_cm-1": 297, "symmetry": "Au (∥ b)", "relative_intensity": 0, "raman_active": false, "kinetic_energy": "Ca 54%, O 39%"}, {"frequency_cm-1": 308, "symmetry": "Bu (⊥ b)", "relative_intensity": 24, "raman_active": false, "kinetic_energy": "Ca 48%, O 36%, W 17%"}, {"frequency_cm-1": 316, "symmetry": "Bg", "relative_intensity": null, "raman_active": true, "kinetic_energy": "O 88%"}, {"frequency_cm-1": 319, "symmetry": "Ag", "relative_intensity": null, "raman_active": true, "kinetic_energy": "O 91%"}, {"frequency_cm-1": 322, "symmetry": "Bu (⊥ b)", "relative_intensity": 9, "raman_active": false, "kinetic_energy": "O 74%, Ca 21%"}, {"frequency_cm-1": 323, "symmetry": "Au (∥ b)", "relative_intensity": 27, "raman_active": false, "kinetic_energy": "O 85%"}, {"frequency_cm-1": 333, "symmetry": "Ag", "relative_intensity": null, "raman_active": true, "kinetic_energy": "O 87%"}, {"frequency_cm-1": 337, "symmetry": "Au (∥ b)", "relative_intensity": 10, "raman_active": false, "kinetic_energy": "O 66%, W 19%, Ca 15%"}, {"frequency_cm-1": 344, "symmetry": "Bg", "relative_intensity": null, "raman_active": true, "kinetic_energy": "O 89%"}, {"frequency_cm-1": 370, "symmetry": "Bu (⊥ b)", "relative_intensity": 12, "raman_active": false, "kinetic_energy": "O 83%"}, {"frequency_cm-1": 383, "symmetry": "Bu (⊥ b)", "relative_intensity": 15, "raman_active": false, "kinetic_energy": "O 84%"}, {"frequency_cm-1": 387, "symmetry": "Au (∥ b)", "relative_intensity": 0, "raman_active": false, "kinetic_energy": "O 85%"}, {"frequency_cm-1": 389, "symmetry": "Bu (⊥ b)", "relative_intensity": 35, "raman_active": false, "kinetic_energy": "O 73%, W 17%"}, {"frequency_cm-1": 404, "symmetry": "Au (∥ b)", "relative_intensity": 30, "raman_active": false, "kinetic_energy": "O 88%"}, {"frequency_cm-1": 410, "symmetry": "Au (∥ b)", "relative_intensity": 19, "raman_active": false, "kinetic_energy": "O 82%"}, {"frequency_cm-1": 423, "symmetry": "Bu (⊥ b)", "relative_intensity": 12, "raman_active": false, "kinetic_energy": "O 73%, W 21%"}, {"frequency_cm-1": 435, "symmetry": "Bu (⊥ b)", "relative_intensity": 4, "raman_active": false, "kinetic_energy": "O 89%"}, {"frequency_cm-1": 440, "symmetry": "Ag", "relative_intensity": null, "raman_active": true, "kinetic_energy": "O 99%"}, {"frequency_cm-1": 446, "symmetry": "Bg", "relative_intensity": null, "raman_active": true, "kinetic_energy": "O 98%"}, {"frequency_cm-1": 448, "symmetry": "Ag", "relative_intensity": null, "raman_active": true, "kinetic_energy": "O 99%"}, {"frequency_cm-1": 454, "symmetry": "Bg", "relative_intensity": null, "raman_active": true, "kinetic_energy": "O 99%"}, {"frequency_cm-1": 464, "symmetry": "Au (∥ b)", "relative_intensity": 0, "raman_active": false, "kinetic_energy": "O 90%"}, {"frequency_cm-1": 480, "symmetry": "Ag", "relative_intensity": null, "raman_active": true, "kinetic_energy": "O 98%"}, {"frequency_cm-1": 491, "symmetry": "Bg", "relative_intensity": null, "raman_active": true, "kinetic_energy": "O 99%"}, {"frequency_cm-1": 508, "symmetry": "Ag", "relative_intensity": null, "raman_active": true, "kinetic_energy": "O 99%"}, {"frequency_cm-1": 513, "symmetry": "Bg", "relative_intensity": null, "raman_active": true, "kinetic_energy": "O 95%"}, {"frequency_cm-1": 537, "symmetry": "Bu (⊥ b)", "relative_intensity": 60, "raman_active": false, "kinetic_energy": "O 95%", "motion": "stretches W–O"}, {"frequency_cm-1": 539, "symmetry": "Au (∥ b)", "relative_intensity": 19, "raman_active": false, "kinetic_energy": "O 92%", "motion": "stretches W–O"}, {"frequency_cm-1": 563, "symmetry": "Bu (⊥ b)", "relative_intensity": 70, "raman_active": false, "kinetic_energy": "O 92%", "motion": "stretches W–O"}, {"frequency_cm-1": 592, "symmetry": "Au (∥ b)", "relative_intensity": 0, "raman_active": false, "kinetic_energy": "O 92%", "motion": "stretches W–O"}, {"frequency_cm-1": 603, "symmetry": "Au (∥ b)", "relative_intensity": 63, "raman_active": false, "kinetic_energy": "O 95%", "motion": "stretches W–O"}, {"frequency_cm-1": 608, "symmetry": "Ag", "relative_intensity": null, "raman_active": true, "kinetic_energy": "O 100%", "motion": "stretches W–O"}, {"frequency_cm-1": 623, "symmetry": "Bu (⊥ b)", "relative_intensity": 23, "raman_active": false, "kinetic_energy": "O 98%", "motion": "stretches W–O"}, {"frequency_cm-1": 629, "symmetry": "Bg", "relative_intensity": null, "raman_active": true, "kinetic_energy": "O 97%", "motion": "stretches W–O"}, {"frequency_cm-1": 633, "symmetry": "Ag", "relative_intensity": null, "raman_active": true, "kinetic_energy": "O 100%", "motion": "stretches W–O"}, {"frequency_cm-1": 634, "symmetry": "Au (∥ b)", "relative_intensity": 17, "raman_active": false, "kinetic_energy": "O 97%", "motion": "stretches W–O"}, {"frequency_cm-1": 644, "symmetry": "Bu (⊥ b)", "relative_intensity": 38, "raman_active": false, "kinetic_energy": "O 93%", "motion": "stretches W–O"}, {"frequency_cm-1": 652, "symmetry": "Bg", "relative_intensity": null, "raman_active": true, "kinetic_energy": "O 99%", "motion": "stretches W–O"}, {"frequency_cm-1": 657, "symmetry": "Bu (⊥ b)", "relative_intensity": 12, "raman_active": false, "kinetic_energy": "O 92%", "motion": "stretches W–O"}, {"frequency_cm-1": 689, "symmetry": "Ag", "relative_intensity": null, "raman_active": true, "kinetic_energy": "O 99%", "motion": "stretches W–O"}, {"frequency_cm-1": 700, "symmetry": "Bg", "relative_intensity": null, "raman_active": true, "kinetic_energy": "O 99%", "motion": "stretches W–O"}, {"frequency_cm-1": 760, "symmetry": "Au (∥ b)", "relative_intensity": 10, "raman_active": false, "kinetic_energy": "O 89%", "motion": "stretches W–O"}, {"frequency_cm-1": 816, "symmetry": "Ag", "relative_intensity": null, "raman_active": true, "kinetic_energy": "O 100%", "motion": "stretches W–O"}, {"frequency_cm-1": 820, "symmetry": "Bg", "relative_intensity": null, "raman_active": true, "kinetic_energy": "O 99%", "motion": "stretches W–O"}, {"frequency_cm-1": 875, "symmetry": "Bg", "relative_intensity": null, "raman_active": true, "kinetic_energy": "O 99%", "motion": "stretches W–O"}, {"frequency_cm-1": 875, "symmetry": "Ag", "relative_intensity": null, "raman_active": true, "kinetic_energy": "O 99%", "motion": "stretches W–O"}]}}, "structure": {"cell": {"a": 7.435, "b": 5.285, "c": 11.062, "beta": 109.11}, "sites": [["Ca", "4e", 0.1542, 0.0812, 0.3137], ["Ca", "4e", 0.3406, 0.5103, 0.1292], ["W", "2a", 0, 0, 0], ["W", "2b", 0.5, 0, 0], ["O", "4e", 0.0055, 0.229, 0.6126], ["O", "4e", 0.1139, 0.7033, 0.6457], ["O", "4e", 0.2511, 0.1277, 0.0003], ["O", "4e", 0.3929, 0.6926, 0.9276], ["O", "4e", 0.4438, 0.1538, 0.8332]], "relaxed_in": "r²SCAN", "starting_structure": "a calculated one from the Materials Project"}, "ground_state": {"method": "r²SCAN", "program": "dft", "energy_above_hull_meV_per_atom": 41, "magnetic_order": "none"}, "notes_on_the_results": {"notes": ["The mode at 103i cm⁻¹ would give the strongest line if its frequency were real. No line or strength counts as a value, since the structure is unstable.", "The Born charges, as means over directions and each element's atoms, are 2.58 for Ca, 7.24 for W and −2.48 for O. A line's dipole needn't follow from the mean Born charges, since their principal values run from −5.55 to −1.11 for O.", "An imaginary frequency means that in r²SCAN the crystal would distort along that vibration. Moving the atoms along the vibration at 103i cm⁻¹ would lower the space group to Pc.", "The remaining notes are on the crystal's structure and ground state.", "Learned potentials relaxed some other structures of this formula and put them higher, and DFT didn't calculate them, so one may still be lower."]}, "run_times": {"this_property": ["r²SCAN DFPT Γ-point phonons, permittivity and Born charges with their ground state (32 atoms, 24 k-points, further k-points of its own for the field's response): 11 min on 4 vCPUs (Intel Xeon Platinum 8223CL)."]}}